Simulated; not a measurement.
{"formula": "HfTa2Fe9", "space_group": "R-3m", "property": "magnetocrystalline anisotropy and orbital moments", "method": {"name": "r²SCAN with spin–orbit coupling, in the projected form, by second variation, summed by tetrahedra, without the spins' canting", "program": "dft", "known_error": "On 20 ferromagnetic metals in our tests, given their measured structures and orders, it had the measured easy direction for 16 and the anisotropy constant within a factor of two for 10, but another order can reverse its sign. r²SCAN has no unique form for spins that can tilt. On 60 random magnets with small cells, in the DFT code but with smearing, older PAW data and coarser k-meshes, the spin–orbit part in its multicollinear form, which we trust less, differed from the projected form's by a median of 21%, and had the other sign for 6."}, "notes": ["The anisotropy field is 2K/M, the magnetic hardness is √(K/μ₀M²), and the bound on the energy product is for a coercivity as large as that field.", "With so heavy an element, second variation can be a third off a self-consistent result.", "The anisotropy is for 0 K, and includes the dipolar energy. We haven't tested the orbital moments against measurements.", "An element's sites are numbered as they come in the structure.", "The remaining notes are on the crystal's structure and ground state.", "r²SCAN puts the magnetic metals Cr, Fe and Co too low in energy beside many of their compounds, so one that has been made can seem unstable, most of all where that element is among its competing phases.", "r²SCAN can give a metal moments that are too large, or that the real one lacks, and can choose the wrong order."], "structure": {"cell": {"a": 4.864, "c": 23.532}, "sites": [["Hf", "3a", 0, 0, 0], ["Ta", "6c", 0, 0, 0.1431], ["Fe", "3b", 0, 0, 0.5], ["Fe", "6c", 0, 0, 0.3331], ["Fe", "18h", 0.1654, 0.8346, 0.2483]], "relaxed_in": "r²SCAN", "starting_structure": "a calculated one from the Alexandria database"}, "values": {"anisotropy_constant_MJ_per_m3": 3.35, "anisotropy_energy_meV_per_magnetic_atom": 0.37, "easy_axis": "c", "direction_is_clear_of_the_k_point_error": true, "anisotropy_field_T": 6.3, "magnetic_hardness_parameter": 1.54, "bound_on_the_energy_product_kJ_per_m3": 355, "spin_magnetisation_T": 1.34, "orbital_moments_μB": {"spins along c": {"Hf": -0.027, "Ta": -0.035, "Fe1": 0.081, "Fe2": 0.055, "Fe3": 0.052}, "spins along a": {"Hf": -0.034, "Ta": -0.032, "Fe1": 0.05, "Fe2": 0.046, "Fe3": 0.056}}}, "ground_state": {"method": "r²SCAN", "program": "dft", "energy_above_hull_meV_per_atom": 37, "magnetic_order": "ferrimagnetic"}, "notes_on_the_results": {"notes": ["Spin–orbit coupling is added to the collinear state by second variation. In r²SCAN the spin moments within atomic spheres are Hf −0.40, Ta −0.59, Fe1 2.27, Fe2 2.60, Fe3 2.42 μB. The magnetic atoms are taken to be those of Fe1, Fe2 and Fe3.", "The easy axis is c. Spins at right angles to it, along a, cost 0.373 meV per magnetic atom more, so K = 3.35 MJ/m³, to within about 0.11 from the k-points and how they are summed.", "In meV per magnetic atom, the energy along a less that along c is made of +0.332 from spin–orbit coupling in second variation with smearing, +0.025 from removing the smearing and +0.017 from the dipolar fields between the atoms (without a sample's shape). Half the change in each element's spin–orbit energy is Hf +0.063, Ta +0.263, Fe −0.024. That splits what two elements cause together equally between them, and would add up to the first part if second order were exact.", "Orbital moments are means over a site's atoms, projected on orthogonalised (Löwdin) atomic orbitals, in second variation, and positive where parallel to the atom's spin.", "The dipolar part is summed over the spin density of the run without spin–orbit coupling. It leaves out each atom's field on itself, taking an atom to be all the points that lie nearest to it. With touching spheres as the atoms, it would be +0.018 meV per magnetic atom, in place of +0.017.", "In its projected form, r²SCAN sees the spin density only along the direction that is being tested, so a tilt of the spins away from that direction has no exchange field. Symmetry lets the spins cant when they lie along some of these directions. The projected form leaves out the energy of that canting, which can exceed the whole anisotropy, and reverse its sign.", "The finest k-mesh has 2,048 points. The directions' energies are summed on it by tetrahedra, which have no smearing but converge more slowly with the k-mesh. The density, the spin and orbital moments and the elements' shares have a Gaussian smearing of 0.1 eV. The PAW data and the cutoff, of 561 eV, are the defaults of the DFT code."]}, "run_times": {"this_property": ["r²SCAN single point (12 atoms, 256 k-points, spin-polarised): 2.0 min on 4 vCPUs (Intel Xeon).", "NumPy and SciPy, dipolar sum over the spin density: 16 s on 4 vCPUs (Intel Xeon).", "r²SCAN single point with force-theorem magnetic anisotropy, continued from the converged state (12 atoms, 256 k-points, 2,048-point k-mesh for the non-self-consistent bands, spin-polarised): 15 min on 4 vCPUs (Intel Xeon).", "Together these used 70 vCPU-minutes."]}}